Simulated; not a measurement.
{"material": "amorphous SiO₂/largely crystalline HfO₂ with an oxide layer of V", "family": "dipole layers between amorphous silica and largely crystalline hafnia", "design": {"dopant": "V", "codopant": null, "share": 50}, "added_cations_1e14_per_cm2": {"V": 7.26}, "method": "Learned potentials made this structure. NEP89 quenched the two films, and PET-MAD relaxed them, and then, with every mass set to 25 u, melted the middle of the stack at 5000 K, held it at 3200 K for 4.5 ps, cooled it to 1400 K in 9 ps and then to 100 K, and relaxed it. r²SCAN at 500 eV (PAW, Γ point, dipole correction) then relaxed it for up to 12 steps, towards 0.12 eV/Å. Atoms tagged 0 stayed where the potentials put them, and those tagged 2 moved as one body. The undoped stacks' and crystalline oxides' values were calculated beforehand in the DFT code, with the same PAW files. A threshold shift is the vacuum step of a blank, which is the same stack with a layer of HfO₂, less this stack's.", "check_against_measurements": "This method missed its check: for six elements, differences between mean shifts were 0.32 V off, where 0.25 was allowed and predicting no change gives 0.44. That supports a large change's direction, and not its size. The other quantities are unchecked. No measured shift was compared for V.", "limits": "There is no silicon channel, gate metal or fixed charge, and the layer was put at the interface by hand. The potentials have no explicit long-range electrostatics. PET-MAD's energies favour large dipoles more than r²SCAN's do, so it probably exaggerates differences between layers. The slab's free faces can set its gap. The melt's height is fixed by an assumed volume for each oxide, which the added thickness mostly repeats.", "note": "This is one small glass. Its step scatters from glass to glass by 0.6 to 1.2 V, depending on the layer, so only the mean of many is a prediction. A state's shares are as the DFT code divides it among the atoms, and another division would give other shares.", "zero_of_the_shifts": "The blank only adds HfO₂ to HfO₂, which should shift nothing, yet its vacuum step lies 0.26 ± 0.05 V from that of the stack with no layer, for an unknown cause. So the zero of these shifts is unsure by about that much, and those from the blank were mostly more negative than the measured ones.", "threshold_shift_of_all_cells_V": {"mean": -0.254, "standard_error": 0.067, "cells": 125, "mean_from_the_stack_with_no_layer": 0.003}, "r2SCAN": {"vacuum_step_hafnia_less_silica_eV": -1.356, "slab_gap_eV": 2.267, "highest_filled_state_shares": {"O": 0.94, "Si": 0.01, "Hf": 0.0, "V": 0.05}, "lowest_empty_state_shares": {"O": 0.22, "Si": 0.01, "Hf": 0.01, "V": 0.77}, "threshold_shift_V": -0.284, "largest_force_left_eV_per_angstrom": 0.102, "dopants": {"V": {"effective_coordination_number": 3.8, "oxygen_bond_angstrom": 1.715, "share_of_its_oxygens_on_Si": 0.48, "share_of_its_oxygens_on_Hf": 0.21}}, "Si_O_Si_bridges": 40, "oxygens_on_one_Si": 16, "O_O_bonds": 0}, "HSE06_on_that_structure": {"vacuum_step_hafnia_less_silica_eV": -1.458, "slab_gap_eV": 3.412}, "structure_from_the_learned_potentials": {"cell_angstrom": [10.5, 10.5, 30.0], "elements": "O O Si O Si O Si O O O O Si O Si O O Si O O O O O O Si O O O O Si O O O Si Si Si O O Si O O Si O Si O O Si Si O O Si O Si Si O Si Si O O O O O O O O O O O Si O O Si Si O O Hf Hf O O O Hf Hf O O O O Hf Hf O Hf O Hf Hf O O O O O O O Hf Hf O O O O O O O O O Hf Hf O O O Hf Hf O O Hf O Hf O O O O Hf O Hf Hf O Hf Hf O O O O O Hf O Hf O O O O O O O V V V O O V O O O V O O O O V O O O O V O O V O", "tags": "0000110011101101010100000011000010000101101100111010111101000110010010101112212211121221222121112122111121111221121212222122211122211222121212211111111111111111111111111111", "positions_angstrom": [[2.664, 7.051, 7.502], [5.564, 3.476, 7.973], [6.219, 0.589, 7.003], [2.446, 10.055, 8.913], [3.518, 3.488, 12.065], [8.67, 6.704, 14.01], [6.163, 3.412, 6.472], [1.375, 8.033, 5.469], [6.138, 9.746, 9.79], [6.685, 7.108, 10.105], [10.498, 7.515, 12.195], [8.824, 4.387, 7.29], [4.992, 8.633, 11.758], [3.505, 2.173, 17.523], [7.292, 1.156, 8.115], [0.654, 5.337, 10.923], [5.41, 6.345, 5.979], [4.194, 7.484, 9.614], [6.736, 7.254, 5.67], [10.434, 0.479, 12.553], [0.376, 8.959, 7.72], [8.032, 5.595, 7.97], [9.531, 3.603, 8.531], [0.558, 3.048, 8.553], [3.46, 4.846, 8.551], [6.916, 9.828, 6.268], [4.068, 2.377, 13.156], [8.461, 0.01, 10.603], [0.179, 8.973, 6.122], [4.008, 6.889, 5.285], [3.392, 2.081, 8.573], [5.607, 4.732, 5.655], [0.612, 3.779, 11.338], [7.649, 8.38, 6.46], [3.836, 6.4, 8.428], [9.908, 4.815, 6.15], [5.872, 1.86, 6.006], [9.571, 7.921, 13.456], [5.21, 6.528, 7.577], [1.254, 7.63, 9.819], [8.889, 0.046, 12.198], [7.77, 8.082, 8.071], [5.518, 8.258, 10.272], [9.25, 6.838, 9.942], [9.162, 8.438, 5.823], [3.307, 0.58, 7.951], [7.913, 6.835, 9.059], [8.607, 9.13, 12.918], [9.592, 3.328, 11.718], [0.934, 4.253, 6.044], [1.882, 3.484, 12.277], [4.21, 3.451, 8.837], [7.176, 0.555, 9.723], [4.248, 10.16, 13.812], [1.159, 9.094, 9.103], [3.856, 8.905, 12.868], [0.987, 2.714, 5.423], [4.175, 3.453, 10.545], [1.383, 4.032, 7.574], [1.86, 5.415, 5.411], [4.829, 0.07, 7.699], [1.049, 2.927, 10.03], [6.9, 1.993, 10.497], [2.594, 0.757, 6.496], [7.766, 3.491, 6.491], [3.907, 4.912, 12.787], [0.278, 0.039, 5.615], [2.464, 6.873, 5.882], [3.957, 5.705, 15.729], [0.528, 1.597, 7.804], [0.156, 6.844, 10.737], [1.073, 1.298, 6.274], [3.638, 3.744, 17.145], [3.607, 7.634, 13.811], [8.707, 5.218, 20.606], [2.452, 8.698, 24.295], [0.982, 8.701, 22.901], [6.095, 3.722, 17.253], [8.953, 8.709, 22.694], [2.454, 1.696, 24.294], [8.685, 8.696, 20.618], [2.268, 0.128, 20.549], [10.025, 5.122, 19.069], [1.307, 10.449, 24.715], [10.135, 3.454, 21.061], [2.453, 5.194, 24.292], [10.37, 3.447, 23.179], [2.306, 3.399, 20.786], [7.707, 5.2, 24.279], [3.751, 6.947, 24.664], [5.116, 6.949, 23.189], [3.47, 1.728, 20.575], [3.75, 10.447, 24.669], [7.201, 1.674, 19.081], [10.1, 10.433, 20.997], [0.526, 7.243, 17.173], [8.953, 1.699, 22.696], [6.084, 9.97, 17.187], [0.985, 5.197, 22.896], [5.114, 10.448, 23.191], [3.414, 5.225, 20.529], [1.974, 8.677, 19.055], [4.843, 0.146, 20.986], [2.316, 6.938, 20.799], [3.699, 8.702, 22.708], [7.585, 6.985, 20.925], [10.122, 6.923, 21.003], [4.865, 3.453, 20.902], [5.939, 1.478, 14.851], [6.229, 8.7, 22.895], [5.117, 3.448, 23.188], [0.792, 3.513, 19.399], [7.65, 3.415, 20.836], [6.231, 1.697, 22.902], [5.959, 7.105, 17.405], [10.372, 6.949, 23.177], [3.318, 8.744, 20.577], [9.004, 6.952, 24.647], [6.56, 10.446, 24.713], [7.706, 8.7, 24.28], [8.957, 5.2, 22.694], [6.106, 6.986, 19.486], [1.306, 3.449, 24.715], [9.002, 10.451, 24.657], [3.703, 1.695, 22.708], [2.164, 1.986, 18.482], [0.705, 10.343, 19.162], [6.406, 5.416, 15.545], [7.708, 1.697, 24.284], [10.368, 10.451, 23.181], [3.751, 3.444, 24.664], [6.12, 10.382, 19.305], [8.712, 1.656, 20.57], [6.231, 5.2, 22.894], [6.562, 3.452, 24.71], [1.309, 6.946, 24.71], [6.071, 6.419, 13.055], [9.001, 3.45, 24.65], [0.83, 6.922, 19.281], [3.703, 5.194, 22.708], [6.243, 3.455, 19.343], [0.985, 1.7, 22.899], [6.562, 6.95, 24.708], [7.557, 10.421, 20.802], [1.744, 5.711, 14.207], [4.613, 1.729, 18.737], [7.013, 3.76, 12.602], [7.224, 5.235, 19.197], [1.366, 10.468, 11.637], [3.302, 5.933, 14.089], [7.884, 2.696, 11.856], [8.552, 8.503, 16.661], [4.817, 6.805, 21.059], [10.293, 8.566, 16.46], [0.447, 10.007, 17.074], [2.406, 1.116, 11.338], [10.489, 8.473, 14.702], [5.0, 4.963, 16.968], [2.0, 5.191, 19.034], [7.286, 8.67, 19.038], [2.37, 9.165, 12.232], [4.791, 8.714, 19.307], [6.908, 6.547, 14.382], [8.011, 1.258, 12.867], [9.985, 8.692, 19.118], [3.551, 1.367, 16.126], [4.743, 5.328, 18.843], [6.768, 8.502, 16.749], [0.416, 9.974, 10.237], [10.159, 1.73, 19.107], [4.435, 1.276, 14.497], [6.44, 8.184, 15.097]]}, "structure_after_r2SCAN": {"cell_angstrom": [10.5, 10.5, 30.0], "elements": "O O Si O Si O Si O O O O Si O Si O O Si O O O O O O Si O O O O Si O O O Si Si Si O O Si O O Si O Si O O Si Si O O Si O Si Si O Si Si O O O O O O O O O O O Si O O Si Si O O Hf Hf O O O Hf Hf O O O O Hf Hf O Hf O Hf Hf O O O O O O O Hf Hf O O O O O O O O O Hf Hf O O O Hf Hf O O Hf O Hf O O O O Hf O Hf Hf O Hf Hf O O O O O Hf O Hf O O O O O O O V V V O O V O O O V O O O O V O O O O V O O V O", "tags": "0000110011101101010100000011000010000101101100111010111101000110010010101112212211121221222121112122111121111221121212222122211122211222121212211111111111111111111111111111", "positions_angstrom": [[2.664, 7.051, 7.502], [5.564, 3.476, 7.973], [6.219, 0.589, 7.003], [2.446, 10.055, 8.913], [3.573, 3.52, 12.059], [8.832, 6.616, 13.924], [6.163, 3.412, 6.472], [1.375, 8.033, 5.469], [6.196, 9.725, 9.752], [6.704, 7.066, 10.057], [10.632, 7.449, 12.092], [8.824, 4.387, 7.29], [5.085, 8.593, 11.7], [3.823, 2.047, 17.234], [7.292, 1.156, 8.115], [0.658, 5.258, 10.802], [5.41, 6.345, 5.979], [4.21, 7.493, 9.596], [6.736, 7.254, 5.67], [10.492, 0.43, 12.542], [0.376, 8.959, 7.72], [8.032, 5.595, 7.97], [9.531, 3.603, 8.531], [0.558, 3.048, 8.553], [3.46, 4.846, 8.551], [6.916, 9.828, 6.268], [4.108, 2.325, 13.046], [8.539, 0.004, 10.544], [0.179, 8.973, 6.122], [4.008, 6.889, 5.285], [3.392, 2.081, 8.573], [5.607, 4.732, 5.655], [0.647, 3.733, 11.32], [7.649, 8.38, 6.46], [3.836, 6.4, 8.428], [9.908, 4.815, 6.15], [5.872, 1.86, 6.006], [9.706, 7.849, 13.343], [5.21, 6.528, 7.577], [1.333, 7.537, 9.716], [8.965, -0.025, 12.139], [7.77, 8.082, 8.071], [5.568, 8.236, 10.215], [9.294, 6.85, 9.896], [9.162, 8.438, 5.823], [3.307, 0.58, 7.951], [7.943, 6.829, 9.039], [8.699, 9.027, 12.8], [9.642, 3.284, 11.759], [0.934, 4.253, 6.044], [1.935, 3.514, 12.256], [4.21, 3.451, 8.837], [7.22, 0.534, 9.701], [4.596, 10.127, 13.711], [1.203, 9.037, 9.084], [4.031, 8.872, 12.868], [0.987, 2.714, 5.423], [4.207, 3.482, 10.537], [1.383, 4.032, 7.574], [1.86, 5.415, 5.411], [4.829, 0.07, 7.699], [1.05, 2.852, 10.024], [6.938, 1.948, 10.518], [2.594, 0.757, 6.496], [7.766, 3.491, 6.491], [3.999, 4.886, 12.861], [0.278, 0.039, 5.615], [2.464, 6.873, 5.882], [3.898, 5.744, 15.793], [0.528, 1.597, 7.804], [0.222, 6.78, 10.636], [1.073, 1.298, 6.274], [4.035, 3.57, 16.777], [3.912, 7.595, 13.826], [9.059, 5.18, 20.242], [2.808, 8.653, 23.928], [1.338, 8.656, 22.535], [6.482, 3.766, 16.942], [9.308, 8.664, 22.327], [2.81, 1.651, 23.928], [9.038, 8.647, 20.232], [2.619, 0.066, 20.23], [10.376, 5.079, 18.711], [1.662, 10.404, 24.349], [10.485, 3.418, 20.698], [2.809, 5.149, 23.926], [10.726, 3.402, 22.812], [2.644, 3.346, 20.442], [8.063, 5.154, 23.912], [4.107, 6.902, 24.298], [5.472, 6.903, 22.822], [3.808, 1.67, 20.246], [4.106, 10.402, 24.303], [7.54, 1.628, 18.725], [10.452, 10.365, 20.626], [0.862, 7.198, 16.835], [9.309, 1.653, 22.33], [6.374, 9.909, 16.848], [1.341, 5.152, 22.529], [5.47, 10.403, 22.825], [3.753, 5.166, 20.184], [2.315, 8.634, 18.714], [5.195, 0.084, 20.635], [2.662, 6.883, 20.438], [4.054, 8.657, 22.342], [7.935, 6.946, 20.573], [10.474, 6.905, 20.621], [5.21, 3.387, 20.547], [6.105, 1.646, 14.728], [6.584, 8.654, 22.529], [5.473, 3.402, 22.822], [1.134, 3.465, 19.049], [8.001, 3.37, 20.477], [6.586, 1.651, 22.536], [6.33, 6.965, 17.05], [10.728, 6.903, 22.811], [3.67, 8.687, 20.223], [9.359, 6.906, 24.28], [6.916, 10.401, 24.347], [8.061, 8.654, 23.914], [9.312, 5.155, 22.327], [6.451, 6.934, 19.141], [1.662, 3.403, 24.349], [9.358, 10.406, 24.29], [4.058, 1.65, 22.342], [2.503, 1.902, 18.213], [1.072, 10.312, 18.826], [6.252, 5.307, 15.059], [8.064, 1.652, 23.918], [10.724, 10.406, 22.815], [4.106, 3.399, 24.298], [6.457, 10.335, 18.955], [9.047, 1.607, 20.203], [6.586, 5.154, 22.528], [6.917, 3.407, 24.343], [1.665, 6.9, 24.343], [6.41, 6.406, 12.624], [9.357, 3.405, 24.283], [1.198, 6.861, 18.919], [4.058, 5.149, 22.342], [6.594, 3.417, 18.993], [1.34, 1.654, 22.533], [6.918, 6.905, 24.342], [7.911, 10.37, 20.44], [1.788, 5.884, 14.104], [4.954, 1.612, 18.402], [7.057, 3.653, 12.645], [7.576, 5.192, 18.863], [1.438, 10.376, 11.683], [3.364, 5.957, 14.128], [7.944, 2.626, 11.866], [8.797, 8.486, 16.338], [5.158, 6.766, 20.704], [10.579, 8.555, 16.254], [0.813, 9.999, 16.741], [2.405, 1.057, 11.309], [10.686, 8.47, 14.496], [5.285, 4.93, 16.65], [2.355, 5.131, 18.678], [7.607, 8.616, 18.683], [2.51, 9.147, 12.341], [5.126, 8.655, 18.939], [7.033, 6.477, 14.055], [8.073, 1.164, 12.837], [10.309, 8.665, 18.679], [3.708, 1.167, 15.892], [5.074, 5.259, 18.534], [7.049, 8.437, 16.409], [0.483, 9.804, 10.311], [10.497, 1.683, 18.759], [4.64, 1.256, 14.34], [6.629, 8.108, 14.761]]}, "run_times": ["melt and quench of 2 cells with the learned potential PET-MAD, 64 runs (172 atoms): 2,081 to 5,936 s each on 4 vCPUs (AMD EPYC, Intel Xeon).", "r²SCAN relaxation, 128 runs (172 atoms): 104 to 733 s each on 16 vCPUs (AMD EPYC, Intel Xeon).", "HSE06 single point, 4 runs (172 atoms): 557 to 805 s each on 16 vCPUs (AMD EPYC)."]}